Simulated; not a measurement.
{"formula": "BaLaZn2Si2", "space_group": "P-3m1", "property": "optical response and colour of a metal", "method": {"name": "r²SCAN", "program": "dft", "known_error": "In our tests on 21 metals, its reflectance near 633 nm missed the measured one by 4 percentage points in the median, but by 19 to 28 in copper, TiN and AuAl₂, and in an earlier test by 38 in VN."}, "notes": ["The spectrum is that of independent particles, without local fields or spin–orbit coupling. The free electrons' damping isn't calculated, but taken as 0.1 eV. The transitions between bands are smeared by 0.1 eV, and their lifetimes, which would smooth peaks and dips, are left out.", "A reflectance is a flat surface's at normal incidence, and the colour is that of its mirror reflection in daylight. They and ε are means over polarisations. The film is free-standing and has that mean ε, and the sunlight is AM1.5G. The sphere is far smaller than the wavelength, and a value for a range is a mean over photon energy. The dip is the lowest clear local minimum from 390 to 750 nm, and its place is only rough.", "r²SCAN misplaces the f levels of La, so the transitions from or to them are unreliable.", "The lowest plasmon is taken as the first energy at which ε₁ rises through zero with an ε₂ under 2, or under 5 if that zero is sharp. The strongest peak of energy loss can lie far higher. Over 8 eV ε₁ often grazes zero, so the plasmon can be many eV wide, and another zero could have counted. Its energy hasn't been tested against measurement."], "structure": {"cell": {"a": 4.27, "c": 9.36}, "sites": [["Ba", "1a", 0, 0, 0], ["La", "1b", 0, 0, 0.5], ["Zn", "2d", "1/3", "2/3", 0.2742], ["Si", "2d", "1/3", "2/3", 0.7282]], "relaxed_in": "r²SCAN", "starting_structure": "a calculated one from the Open Quantum Materials Database"}, "values": {"unscreened_plasma_energy_of_free_electrons_eV": 2.45, "least_unscreened_plasma_energy_over_polarisations_eV": 1.16, "polarisation_of_plasmon_and_onset": "across c", "lowest_plasmon_eV": 11.85, "interband_onset_eV": null, "reflectance_percent": {"450 nm": 40, "550 nm": 39, "633 nm": 48, "650 nm": 49}, "permittivity_at_633_nm": {"ε1": 2.4, "ε2": 17}, "dip_in_reflectance": {"wavelength_nm": 490, "reflectance_percent": 38}, "interband_ε2": {"0.5 eV": 14, "0.75 eV": 5.1, "1 eV": 6.6, "1.25 eV": 16, "1.5 eV": 19, "2 eV": 16, "3 eV": 13, "5 eV": 7.6}, "colour_CIELAB": {"L*": 70, "a*": 7, "b*": 2, "C*": 7}, "sunlight_absorbed_by_an_opaque_piece_percent": 56, "daylight_through_a_10_nm_film_percent": 35, "width_of_hyperbolic_range_eV": 0.0, "absorption_of_a_small_sphere_in_water_um2_per_um3": {"400 to 700 nm": 14, "700 to 1350 nm": 3.9}, "mean_interband_ε2_from_800_to_2500_nm": 11}, "ground_state": {"method": "r²SCAN", "program": "dft", "energy_above_hull_meV_per_atom": 0, "magnetic_order": "none"}, "notes_on_the_results": {"notes": ["The free electrons' plasma energy is 2.45 eV (2.9 across c and 1.2 along c). The plasmon is given for light polarised across c, where the crystal conducts best. That polarisation's ε₁ first rises through zero at 0.73 eV, but with an ε₂ of 9.0 that is too damped to count as a plasmon. The lowest zero that is sharp, or has little loss, is the plasmon at 11.85 eV.", "Up to 8 eV, the mean ε₂ of the transitions between bands has local peaks of 20 at 1.6 eV and 14 at 3.2 eV. For light polarised across c, the ε₂ of the transitions between bands is already over 1 at 0.3 eV, the lowest energy that is looked at, so no onset is given. A clear window, in which it stays under 1 just above the plasmon, is looked for only where the plasmon lies under 5 eV.", "At 633 nm, by axis, ε is 1.2 + 20i across c and 4.7 + 11i along c. Depending on the polarisation, it reflects 53% across c and 38% along c, a contrast of 15 points.", "The absorption of a small sphere of it in water has no strong, clear peak between 0.5 and 5 eV, but rises to 65 μm² per μm³ by 5 eV. The sphere's plasmon needs ε₁ near −3.5 and a small ε₂.", "From 3.29 eV to 4.82 eV, ε₁ is negative for one polarisation and positive for another, and that is the widest of several such stretches. But to count as hyperbolic it has to be larger in size than ε₂ in both, and no such range is 0.05 eV wide. Within that stretch it comes nearest at 3.72 eV, where ε is −2.9 + 10i across c and 3.9 + 9.7i along c."]}, "run_times": {"this_property": ["r²SCAN single point with independent-particle optics (6 atoms, 500 k-points, 87 bands, k·p interpolation between the k-points): 48 s on 4 vCPUs (AMD EPYC)."]}}